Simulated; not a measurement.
{"property": "capture of carriers at a defect's level", "host": "SiGe, ordered as zinc blende (the real alloy is random)", "formula": "SiGe", "space_group": "F-43m", "defect": "P on a site of Si next to Sb on a site of Si", "symbol": "P_Si–Sb_Si", "level": "(+2/+1)", "method": "Every value is calculated by DFT, and not measured, in a plane-wave PAW program. The cell has 216 sites, on r²SCAN's lattice. Each charge's start came from a search of many sites, shapes and spins in r²SCAN and HSE06, on an earlier build. HSE06 relaxed those starts. To find two states that a downhill path joins, one charge's structure is then given the other charge and relaxed. There is no spin–orbit coupling, dispersion term, vibrational entropy or narrowing of the gap by vibrations.", "no_result_in_HSE06": "P_Si–Sb_Si(+1) has a carrier that is spread over the cell. When the lowest P_Si–Sb_Si(+2) was given an electron, a carrier stayed spread over the cell as it relaxed. No two localised states with their level in the gap were obtained. So it has no curves, which doesn't show that the real defect lacks this level.", "run_times": ["HSE06 relaxation and search for lower electronic states in the DFT code, 3 runs (216 atoms): 32 to 49 s each on one H100."]}